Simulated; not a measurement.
{"formula": "Ba3Fe2TiO9", "space_group": "P6_3mc", "property": "band gap and magnetic moments under pressure", "method": {"name": "r²SCAN+U (U = 2.5 eV on Fe and 1.4 eV on Ti), from cells of slightly less and more volume with the shape and atoms relaxed, at 0 K", "program": "dft", "known_error": "In our tests of r²SCAN on nine mostly stiff crystals without moments, the gap's dE/d ln V was on average 1.0 eV from the measured one and its dE/dP 7 meV per GPa, though a soft crystal's error per GPa can be many times that, and those tests say nothing of a magnet's slopes."}, "notes": ["The remaining notes are on the crystal's structure and ground state.", "In our tests on oxides, the gap in r²SCAN with a U missed measured ones by 0.5 eV on average, and was about as often too wide as too narrow.", "r²SCAN+U can choose the wrong magnetic order, or give one to a crystal that really has none."], "structure": {"cell": {"a": 5.699, "c": 13.914}, "sites": [["Ba", "2a", 0, 0, 0], ["Ba", "2b", "1/3", "2/3", 0.1519], ["Ba", "2b", "1/3", "2/3", 0.8338], ["Fe", "2a", 0, 0, 0.247], ["Fe", "2b", "1/3", "2/3", 0.5906], ["Ti", "2b", "1/3", "2/3", 0.3972], ["O", "6c", 0.1672, 0.8328, 0.3314], ["O", "6c", 0.1723, 0.8277, 0.6662], ["O", "6c", 0.48, 0.52, 0.5038]], "relaxed_in": "r²SCAN+U (U = 2.5 eV on Fe and 1.4 eV on Ti)", "starting_structure": "a calculated one from the Materials Project"}, "values": {"gap_slope_with_pressure_meV_per_GPa": 24.7, "gap_slope_with_log_volume_eV": -3.29, "least_direct_gap_slope_with_log_volume_eV": -2.78, "log_moment_slope_with_log_volume": 0.23, "hydrostatic_bulk_modulus_GPa": 133}, "ground_state": {"method": "r²SCAN+U", "program": "dft", "energy_above_hull_meV_per_atom": 10, "band_gap_eV": 0.96, "magnetic_order": "antiferromagnetic"}, "notes_on_the_results": {"notes": ["With 2% less and more volume (steps of 0.02 in ln V), and the shape and atoms relaxed, in the same magnetic order, the pressure changes by +2.80 and −2.53 GPa, which is a bulk modulus of 133 GPa. Each 1% of volume changes a by 0.33% and c by 0.34%.", "The r²SCAN+U gap changes by +68 meV when squeezed and by −64 meV when stretched, so dE/d ln V is −3.29 eV and dE/dP is 24.7 meV per GPa.", "The least direct gap changes by +56 meV when squeezed and by −55 meV when stretched, so its dE/d ln V is −2.78 eV and its dE/dP is 20.9 meV per GPa.", "The integral of the spin density's size, which is 0.57 μB per atom, changes by −0.47% when squeezed and by +0.47% when stretched, so d ln m/d ln V is 0.23."]}, "run_times": {"this_property": ["r²SCAN+U relaxation in a fixed cell, 5 runs (30 atoms, 147 k-points, spin-polarised): from 51 s (2 steps) to 1.8 min (7 steps) on 16 vCPUs (AMD EPYC), summing to 7.0 min.", "r²SCAN+U single point with band energies, 3 runs (30 atoms, 147 k-points, spin-polarised): from 36 s (bands at 22 k-points) to 54 s (bands at 45 k-points) on 16 vCPUs (AMD EPYC), summing to 2.3 min.", "Together these used 2.5 vCPU-hours."]}}